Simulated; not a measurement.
{"material": "Hf0.5Zr0.5O2 with Al on 18.8% of the cation sites and compensating vacancies on 4.69% of the O sites, stress-free", "wanted": "its permittivity, stiffness and piezoelectric constants", "series": ["Hf0.5Zr0.5O2 with 2n Al on cation sites and n anion vacancies, in a cell of 32 formula units, stress-free: the number n changes", "Fluorite oxides with 6 Al on cation sites and 3 anion vacancies, in a cell of 32 formula units, stress-free: the host changes", "Hf0.5Zr0.5O2 with 6 X on cation sites and 3 anion vacancies, in a cell of 32 formula units, stress-free: the element X changes"], "method": "Plane-wave PAW DFT in our DFT code, at 0 K, in a neutral periodic cell of 32 formula units, Hf13Zr13Al6O61, with a smooth cutoff centred at 570 eV (510 in HSE06). Structures were searched with the learned potential PET-MAD, and relaxed on the forces of r²SCAN+rVV10. The cations are in one fixed quasi-random arrangement. Vacancies and guest anions are on the lowest sites that a search of each stress-free phase found. The search for the tetragonal phase leans against forms in which Hf and Zr lose their eighth bond, so such a form can lie lower. The cell's edges are relaxed and its angles held, but for the monoclinic one. Values in r²SCAN, PBEsol, LDA and HSE06 are each relaxed again in that functional, on its own lattice. Gaps are between the last filled and the first empty level on four k-points that include Γ, after a search for lower electronic states. Optical permittivities and Born charges are by perturbation theory, on k-points that our DFT code refines. The ions' harmonic response, the stiffness and the Berry phases are by finite differences on the k-point (¼, ¼, ¼), and in HSE06 on those four points.", "definitions": "Permittivities are relative and at fixed strain, stiffnesses are at fixed field, and piezoelectric constants are the proper ones. All are those of one domain, with no part from moving walls, hopping defects or a change of phase. Axes 1, 2 and 3 are x, y and z, which lie along or near each cell's a, b and c. In the polar phase a is the long axis, and c points along the polarisation as counted from the fluorite structure. The tetragonal phase has a cell like the fluorite's, and its fourfold axis is that of its largest shift, which is usually a. d33f is along c, with the plane across it clamped. A mean is a third of the trace. The effective polar frequency is that at which one vibration with all the Born charges' strength would give the ions' part of the permittivity. The shifts are means along axis 3, for a field or a strain along it, and linearity is tested only there. Coordinations are Hoppe's effective ones.", "known_errors": ["Mean errors of r²SCAN+rVV10 against measurements at room temperature, with marks that were set beforehand: monoclinic and polar fluorites' static permittivity, 17% on 4 values (mark 25%); bulk yttria-stabilised zirconia's static permittivity, 21% on 4 values (mark 20%) and 44% on 1 change with doping, which misses; doped tetragonal and cubic films' static permittivity, 41% on 6 values (mark 25%), which misses; yttria-stabilised zirconia's optical permittivity, 9% on 1 value (mark 10%).", "For HfO2 and its alloys alone, the sizes were off by these amounts: static permittivity −31 to +145% (8 values).", "For ZrO2 and its alloys alone, the sizes were off by these amounts: static permittivity −11 to +27% (6 values); optical permittivity +9% (1 value).", "Laboratories differ by up to about half on these permittivities. Stiffnesses, piezoelectric constants, strained films and uncompensated vacancies weren't checked against measurements.", "Against denser k-meshes, in one or two doped cells, the semilocal permittivities, stiffnesses and e33 moved by 0.2% at most, and the shears' e by under 2%, but the one k-point splits tetragonal HfO2's two equal principal values by up to 6%.", "In 16 polar cells VASP, along our DFT code's patterns of shifts, differed on average by 2.9% in the ions' part of ε33, 3.7% in e33 and 0.6% in C33.", "In 3 doped hafnias, the standard deviation between two or three quasi-random arrangements was 0 to 2% in the monoclinic phase's mean static permittivity, 1 to 5% in the polar one's, 18 to 39% in the tetragonal one's and 7 to 43% in e33.", "In 5 doped zirconias, the standard deviation between two or three quasi-random arrangements was 0 to 1% in the monoclinic phase's mean static permittivity, 1 to 10% in the polar one's, 2 to 7% in the tetragonal one's and 3 to 32% in e33."], "phases": {"polar orthorhombic (Pca2₁)": {"mean_static_permittivity": {"r²SCAN+rVV10": 21.0, "r²SCAN": 22.2, "PBEsol": 22.4, "LDA": 21.3, "HSE06": 23.0}, "static_permittivity_11_22_33": {"r²SCAN+rVV10": [19.5, 21.4, 22.1], "r²SCAN": [20.4, 22.7, 23.6], "PBEsol": [21.1, 23.0, 23.1], "LDA": [20.1, 21.9, 21.9], "HSE06": [20.5, 23.5, 25.0]}, "mean_optical_permittivity": {"r²SCAN+rVV10": 4.55, "r²SCAN": 4.52, "PBEsol": 4.94, "LDA": 4.95, "HSE06": 4.24}, "e33_C_per_m2": {"r²SCAN+rVV10": -1.42, "r²SCAN": -1.57, "PBEsol": -1.42, "LDA": -1.53, "HSE06": -2.27}, "e31_C_per_m2": {"r²SCAN+rVV10": -0.72, "r²SCAN": -1.18, "PBEsol": -0.68, "LDA": -0.38, "HSE06": -2.01}, "e32_C_per_m2": {"r²SCAN+rVV10": -0.91, "r²SCAN": -1.13, "PBEsol": -0.88, "LDA": -0.81, "HSE06": -1.72}, "e15_C_per_m2": {"r²SCAN+rVV10": 0.0, "r²SCAN": -0.07, "PBEsol": -0.01, "LDA": 0.08, "HSE06": -0.18}, "e24_C_per_m2": {"r²SCAN+rVV10": 0.43, "r²SCAN": 0.47, "PBEsol": 0.46, "LDA": 0.48, "HSE06": 0.52}, "d33_pm_per_V": {"r²SCAN+rVV10": -4.0, "r²SCAN": -4.3, "PBEsol": -4.4, "LDA": -4.9, "HSE06": -6.9}, "d31_pm_per_V": {"r²SCAN+rVV10": -0.7, "r²SCAN": -2.5, "PBEsol": -0.6, "LDA": 0.8, "HSE06": -6.1}, "d32_pm_per_V": {"r²SCAN+rVV10": -1.2, "r²SCAN": -1.5, "PBEsol": -1.2, "LDA": -1.2, "HSE06": -2.7}, "d15_pm_per_V": {"r²SCAN+rVV10": -0.2, "r²SCAN": -1.3, "PBEsol": -0.9, "LDA": 0.3, "HSE06": -2.9}, "d24_pm_per_V": {"r²SCAN+rVV10": 5.3, "r²SCAN": 6.0, "PBEsol": 6.3, "LDA": 6.6, "HSE06": 7.0}, "d33f_pm_per_V": {"r²SCAN+rVV10": -4.65, "r²SCAN": -5.36, "PBEsol": -4.94, "LDA": -5.08, "HSE06": -8.38}, "C11_C22_C33_GPa": {"r²SCAN+rVV10": [318, 343, 320], "r²SCAN": [292, 329, 307], "PBEsol": [303, 323, 305], "LDA": [330, 341, 321], "HSE06": [253, 308, 282]}, "C23_C13_C12_GPa": {"r²SCAN+rVV10": [114, 90, 122], "r²SCAN": [102, 72, 106], "PBEsol": [108, 87, 117], "LDA": [118, 102, 129], "HSE06": [76, 37, 77]}, "C44_C55_C66_GPa": {"r²SCAN+rVV10": [80, 70, 91], "r²SCAN": [77, 65, 88], "PBEsol": [73, 64, 79], "LDA": [76, 70, 81], "HSE06": [77, 61, 85]}, "Hill_bulk_and_shear_moduli_GPa": {"r²SCAN+rVV10": [180, 90], "r²SCAN": [164, 87], "PBEsol": [172, 82], "LDA": [187, 86], "HSE06": [134, 85]}, "gap_eV": {"r²SCAN+rVV10": 4.32, "r²SCAN": 4.33, "PBEsol": 3.83, "LDA": 3.83, "HSE06": 5.51}, "lattice_constants_A": {"r²SCAN+rVV10": [5.183, 4.972, 5.062], "r²SCAN": [5.201, 4.984, 5.08], "PBEsol": [5.176, 4.969, 5.057], "LDA": [5.128, 4.931, 5.012], "HSE06": [5.197, 4.98, 5.078]}, "what_explains_them_in_r²SCAN+rVV10": {"volume_per_cation_site_A3": 32.62, "density_g_per_cm3": 7.388, "by_element": {"Al": {"coordination": 4.5, "bond_A": 1.849, "bader_charge_e": 2.58, "mean_born_charge_e": 3.21, "shift_against_O_pm_per_MV_per_cm": 0.37, "shift_against_O_pm_per_percent_of_strain": -1.26}, "Hf": {"coordination": 6.3, "bond_A": 2.11, "bader_charge_e": 2.71, "mean_born_charge_e": 5.07, "shift_against_O_pm_per_MV_per_cm": 0.71, "shift_against_O_pm_per_percent_of_strain": -0.8}, "Zr": {"coordination": 6.6, "bond_A": 2.138, "bader_charge_e": 2.69, "mean_born_charge_e": 5.2, "shift_against_O_pm_per_MV_per_cm": 0.88, "shift_against_O_pm_per_percent_of_strain": -1.04}, "O": {"coordination": 3.0, "bond_A": 2.059, "bader_charge_e": -1.4, "mean_born_charge_e": -2.5}}, "largest_shear_stress_that_the_held_shape_leaves_GPa": 1.2, "anions'_mean_polar_shift_A": 0.174, "vacancies'_and_guest_anions'_sites": [{"what": "anion vacancy", "bonded_sites": ["Al", "Hf", "Zr", "Zr"], "nearest_dopant_A": 2.1, "nearest_vacancy_A": 6.2}, {"what": "anion vacancy", "bonded_sites": ["Al", "Al", "Hf"], "nearest_dopant_A": 2.0, "nearest_vacancy_A": 3.1}, {"what": "anion vacancy", "bonded_sites": ["Al", "Al", "Hf", "Zr"], "nearest_dopant_A": 2.1, "nearest_vacancy_A": 3.1}], "effective_polar_frequency_per_cm": 313, "ions'_part_of_the_permittivity_33": {"linear": 17.5, "between fields of ±1 MV/cm": 17.6}, "with_the_ions_clamped": {"e33_C_per_m2": 0.42, "C33_GPa": 417}, "ions'_part_of_e33_C_per_m2": {"linear": -1.83, "between strains of ±0.5%": -1.84}}}, "tetragonal (P4₂/nmc)": {"not_found": "It distorted past our own limits for counting it as that phase. It ended 0.42 Å rms from the pure tetragonal phase, with 8 atoms over 0.7 Å from its sites, and 19% of the way to the monoclinic phase."}, "monoclinic (P2₁/c)": {"mean_static_permittivity": {"r²SCAN+rVV10": 18.5, "PBEsol": 19.6, "LDA": 18.6, "HSE06": 18.0}, "static_permittivity's_principal_values": {"r²SCAN+rVV10": [15.8, 19.3, 20.4], "PBEsol": [16.8, 20.3, 21.8], "LDA": [16.2, 19.0, 20.4], "HSE06": [15.7, 18.5, 19.8]}, "mean_optical_permittivity": {"r²SCAN+rVV10": 4.44, "PBEsol": 4.8, "LDA": 4.81, "HSE06": 4.14}, "Hill_bulk_and_shear_moduli_GPa": {"r²SCAN+rVV10": [174, 78]}, "gap_eV": {"r²SCAN+rVV10": 4.32, "PBEsol": 3.81, "LDA": 3.8, "HSE06": 5.55}, "lattice_constants_A": {"r²SCAN+rVV10": [5.204, 5.036, 5.124], "PBEsol": [5.195, 5.038, 5.125], "LDA": [5.149, 4.993, 5.082], "HSE06": [5.219, 5.056, 5.127]}, "no_value": {"r²SCAN": "It distorted past our own limits for counting it as that phase. It ended 0.36 Å rms from the pure monoclinic phase, with 4 atoms over 0.7 Å from its sites, and 19% of the way to the polar phase."}, "what_explains_them_in_r²SCAN+rVV10": {"angles_deg": [90.0, 90.0, 97.6], "volume_per_cation_site_A3": 33.27, "density_g_per_cm3": 7.243, "by_element": {"Al": {"coordination": 4.7, "bond_A": 1.855, "bader_charge_e": 2.59, "mean_born_charge_e": 3.22, "shift_against_O_pm_per_MV_per_cm": 0.8}, "Hf": {"coordination": 6.5, "bond_A": 2.114, "bader_charge_e": 2.72, "mean_born_charge_e": 5.04, "shift_against_O_pm_per_MV_per_cm": 0.6}, "Zr": {"coordination": 6.6, "bond_A": 2.137, "bader_charge_e": 2.68, "mean_born_charge_e": 5.11, "shift_against_O_pm_per_MV_per_cm": 0.56}, "O": {"coordination": 3.1, "bond_A": 2.061, "bader_charge_e": -1.4, "mean_born_charge_e": -2.48}}, "largest_shear_stress_that_the_held_shape_leaves_GPa": 1.5, "vacancies'_and_guest_anions'_sites": [{"what": "anion vacancy", "bonded_sites": ["Al", "Hf", "Zr"], "nearest_dopant_A": 2.0, "nearest_vacancy_A": 6.1}, {"what": "anion vacancy", "bonded_sites": ["Al", "Al", "Hf"], "nearest_dopant_A": 2.0, "nearest_vacancy_A": 2.8}, {"what": "anion vacancy", "bonded_sites": ["Al", "Al", "Hf"], "nearest_dopant_A": 2.0, "nearest_vacancy_A": 2.8}], "effective_polar_frequency_per_cm": 334, "ions'_part_of_the_permittivity_33": {"linear": 15.0, "between fields of ±1 MV/cm": 15.2}}}}, "changes": {"from": "Hf0.5Zr0.5O2, stress-free", "the polar phase's mean static permittivity": {"r²SCAN+rVV10": -1.9, "r²SCAN": -1.4, "PBEsol": -1.8, "LDA": -1.4, "HSE06": 0.3, "methods_agree_on_the_sign": "no"}, "the polar phase's e33, in C/m²": {"r²SCAN+rVV10": 0.1, "r²SCAN": -0.2, "PBEsol": 0.02, "LDA": 0.08, "HSE06": -0.92, "methods_agree_on_the_sign": "no"}, "the polar phase's d33 with its plane clamped, in pm/V": {"r²SCAN+rVV10": -0.77, "r²SCAN": -1.88, "PBEsol": -1.12, "LDA": -0.92, "HSE06": -5.06, "methods_agree_on_the_sign": "yes"}, "the monoclinic phase's mean static permittivity": {"r²SCAN+rVV10": 0.0, "PBEsol": 0.2, "LDA": 0.1, "HSE06": -0.1, "methods_agree_on_the_sign": "too close to tell"}}, "r²SCAN+rVV10_structure_of_the_polar_phase": {"cell_A": [[10.366, 0.0, 0.0], [0.0, 9.944, 0.0], [0.0, 0.0, 10.125]], "fractional_positions": {"Al": "0.9809 0.0221 0.9679; 0.7609 0.5215 0.7131; 0.4920 0.7075 0.6822; 0.4998 0.5117 0.4395; 0.5313 0.2301 0.2392; 0.2365 0.5005 0.7717", "Hf": "0.9797 0.0006 0.5062; 0.0343 0.7541 0.2767; 0.9928 0.4926 0.5081; 0.0166 0.2683 0.7565; 0.7355 0.7652 0.4872; 0.7300 0.2733 0.5171; 0.5295 0.7589 0.2427; 0.4788 0.4728 0.0364; 0.5271 0.2696 0.7694; 0.2766 0.9918 0.2582; 0.2261 0.7609 0.0153; 0.2411 0.7636 0.5295; 0.2323 0.2504 0.0053", "Zr": "0.0108 0.7672 0.7690; 0.9764 0.4932 0.0040; 0.0146 0.2527 0.2534; 0.7594 0.9889 0.7520; 0.7535 0.0096 0.2420; 0.7183 0.7227 0.9519; 0.7689 0.4854 0.2643; 0.7409 0.2573 0.0089; 0.4938 0.9758 0.9970; 0.4913 0.9993 0.5066; 0.2707 0.9935 0.7704; 0.2628 0.4855 0.2600; 0.2370 0.2531 0.4988", "O": "0.8665 0.8621 0.8949; 0.8851 0.8558 0.6245; 0.8693 0.8534 0.3557; 0.8784 0.6047 0.8282; 0.8133 0.5971 0.5610; 0.9408 0.5853 0.3319; 0.8067 0.5879 0.0777; 0.8767 0.3418 0.8909; 0.8876 0.3773 0.6401; 0.8731 0.3485 0.3888; 0.8827 0.3560 0.1358; 0.9361 0.0891 0.8092; 0.8126 0.0964 0.5727; 0.9293 0.0868 0.3252; 0.8382 0.0730 0.0665; 0.6196 0.8939 0.8676; 0.6377 0.8924 0.6122; 0.6159 0.9044 0.3642; 0.6602 0.8650 0.1172; 0.6306 0.6437 0.7778; 0.5480 0.6602 0.5218; 0.6906 0.6623 0.3131; 0.5561 0.6525 0.0535; 0.6074 0.3840 0.9134; 0.6441 0.3987 0.6605; 0.6282 0.4096 0.4000; 0.6271 0.3731 0.1538; 0.6812 0.1594 0.8341; 0.5630 0.1732 0.5902; 0.6767 0.1699 0.3348; 0.5901 0.1244 0.1046; 0.3545 0.8528 0.8901; 0.3953 0.8580 0.6384; 0.3709 0.8575 0.3871; 0.3911 0.8536 0.1343; 0.3412 0.6110 0.6693; 0.4465 0.5765 0.2834; 0.3058 0.5810 0.0731; 0.3655 0.3956 0.8631; 0.3618 0.4048 0.4428; 0.3857 0.3319 0.1556; 0.4322 0.1055 0.8448; 0.3224 0.0980 0.5908; 0.4299 0.1169 0.3375; 0.3210 0.0854 0.0786; 0.1065 0.9054 0.9025; 0.1374 0.8948 0.6496; 0.1239 0.8938 0.4047; 0.1399 0.8836 0.1559; 0.1572 0.6505 0.8482; 0.0754 0.6567 0.5912; 0.1937 0.6530 0.3536; 0.0547 0.6624 0.0949; 0.1144 0.4033 0.8795; 0.1579 0.3979 0.6381; 0.1163 0.3893 0.3801; 0.1338 0.3880 0.1299; 0.1845 0.1671 0.8263; 0.0642 0.1684 0.5724; 0.1814 0.1565 0.3259; 0.0690 0.1517 0.0627"}}, "run_times": ["one phase's search with PET-MAD, and its r²SCAN+rVV10 relaxations in our DFT code, 3 runs (93 atoms): 1,758 to 4,229 s each on 4 vCPUs (AMD EPYC).", "one phase's search with PET-MAD, and its r²SCAN+rVV10 relaxations in our DFT code, 3 runs (93 atoms): 3,013 to 4,414 s each on 8 vCPUs (AMD EPYC).", "r²SCAN+rVV10 relaxations and responses to fields and strains, for 3 phases, in our DFT code (93 atoms): 3,526 s on 16 vCPUs (AMD EPYC).", "the phases relaxed again in r²SCAN, in our DFT code, with steps from PET-MAD (93 atoms): 182 s on 8 vCPUs (AMD EPYC).", "r²SCAN relaxations and responses to fields and strains, for 2 phases, in our DFT code (93 atoms): 1,247 s on 16 vCPUs (AMD EPYC).", "the phases relaxed again in PBEsol, in our DFT code, with steps from PET-MAD (93 atoms): 152 s on 8 vCPUs (AMD EPYC).", "PBEsol relaxations and responses to fields and strains, for 3 phases, in our DFT code (93 atoms): 1,279 s on 16 vCPUs (AMD EPYC).", "the phases relaxed again in LDA, in our DFT code, with steps from PET-MAD (93 atoms): 159 s on 8 vCPUs (AMD EPYC).", "LDA relaxations and responses to fields and strains, for 3 phases, in our DFT code (93 atoms): 756 s on 16 vCPUs (AMD EPYC).", "HSE06 relaxations and responses to fields and strains, for 3 phases, in our DFT code (93 atoms): 405 s on one H200."]}